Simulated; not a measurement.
{"formula": "Sr2ZnSbP", "space_group": "Cmc2_1", "property": "Raman spectrum", "method": {"name": "harmonic modes at Γ, from force constants by displacements in r²SCAN+rVV10, and Born charges and Raman tensors by perturbation theory in r²SCAN, with Placzek's formula for a powder's areas at 532 nm and 300 K, off resonance", "program": "The DFT code, with our own scripts for the modes, their symmetries and their areas", "known_error": "In our tests on 40 insulators, half of 110 measured Raman lines were met within 1.4%, and nine in ten within 7%; the line of largest area was the one that is measured strongest in 8 of 10 crystals (whose spectra we took from memory), and no efficiency was set against a measured one."}, "notes": ["Strongest means of largest area. Widths aren't calculated, and a narrow line may stand taller.", "Only a few kinds of bond are examined in naming a mode's motion, so it may also stretch others.", "Stability away from Γ wasn't calculated.", "The values leave out spin–orbit coupling."], "caution": "Some of these results are doubtful; see the notes after them.", "values": {"lines_allowed_by_symmetry": 27, "strongest_line_cm-1": 171, "strongest_line_percent_of_area": 14, "strongest_line_efficiency_1e-9_per_cm_per_sr": 510, "total_efficiency_1e-9_per_cm_per_sr": 3600, "lines": [{"frequency_cm-1": 55, "symmetry": "A1", "area_percent_of_strongest": 49, "kinetic_energy_and_motion": "Sr 62%, Zn 30%"}, {"frequency_cm-1": 56, "symmetry": "B2", "area_percent_of_strongest": 23, "kinetic_energy_and_motion": "Zn 35%, Sb 34%, Sr 27%"}, {"frequency_cm-1": 64, "symmetry": "A2", "area_percent_of_strongest": 26, "kinetic_energy_and_motion": "Sb 47%, Zn 28%, Sr 24%"}, {"frequency_cm-1": 82, "symmetry": "A1", "area_percent_of_strongest": 25, "kinetic_energy_and_motion": "Sb 61%, Sr 24%"}, {"frequency_cm-1": 82, "symmetry": "A2", "area_percent_of_strongest": 4, "kinetic_energy_and_motion": "Sr 81%"}, {"frequency_cm-1": 84, "symmetry": "B1", "area_percent_of_strongest": 42, "kinetic_energy_and_motion": "Sr 76%, Sb 16%"}, {"frequency_cm-1": 91, "symmetry": "A1", "area_percent_of_strongest": 27, "kinetic_energy_and_motion": "Zn 51%, Sr 43%"}, {"frequency_cm-1": 93, "symmetry": "B2", "area_percent_of_strongest": "<1", "kinetic_energy_and_motion": "Sb 43%, Sr 41%"}, {"frequency_cm-1": 93, "symmetry": "A2", "area_percent_of_strongest": 3, "kinetic_energy_and_motion": "Sr 89%"}, {"frequency_cm-1": 98, "symmetry": "A1", "area_percent_of_strongest": 15, "kinetic_energy_and_motion": "Sr 62%, Sb 30%"}, {"frequency_cm-1": 101, "symmetry": "B1", "area_percent_of_strongest": 26, "kinetic_energy_and_motion": "Sr 66%, Sb 20%"}, {"frequency_cm-1": 107, "symmetry": "B2", "area_percent_of_strongest": 30, "kinetic_energy_and_motion": "Sb 34%, Zn 33%, Sr 33%"}, {"frequency_cm-1": 114, "symmetry": "A1", "area_percent_of_strongest": 22, "kinetic_energy_and_motion": "Sr 85%"}, {"frequency_cm-1": 118, "symmetry": "B2", "area_percent_of_strongest": 21, "kinetic_energy_and_motion": "Sr 49%, Sb 28%, Zn 21%"}, {"frequency_cm-1": 130, "symmetry": "A1", "area_percent_of_strongest": 32, "kinetic_energy_and_motion": "Sr 64%, Sb 28%"}, {"frequency_cm-1": 142, "symmetry": "B2", "area_percent_of_strongest": 35, "kinetic_energy_and_motion": "Sr 97%"}, {"frequency_cm-1": 159, "symmetry": "B2", "area_percent_of_strongest": 65, "kinetic_energy_and_motion": "Sr 63%, Zn 16%"}, {"frequency_cm-1": 171, "symmetry": "A1", "area_percent_of_strongest": 100, "kinetic_energy_and_motion": "Zn 52%, Sb 28%, P 18%; shifts ZnP groups"}, {"frequency_cm-1": 183, "symmetry": "B2", "area_percent_of_strongest": 6, "kinetic_energy_and_motion": "Zn 41%, P 22%, Sr 19%"}, {"frequency_cm-1": 192, "symmetry": "B1", "area_percent_of_strongest": 4, "kinetic_energy_and_motion": "Zn 67%, Sb 32%; stretches Zn–Sb"}, {"frequency_cm-1": 194, "symmetry": "A2", "area_percent_of_strongest": "<1", "kinetic_energy_and_motion": "Zn 66%, Sb 33%; stretches Zn–Sb"}, {"frequency_cm-1": 201, "symmetry": "A1", "area_percent_of_strongest": 11, "kinetic_energy_and_motion": "P 85%; turns ZnP groups"}, {"frequency_cm-1": 205, "symmetry": "B2", "area_percent_of_strongest": 11, "kinetic_energy_and_motion": "P 69%, Sr 27%"}, {"frequency_cm-1": 209, "symmetry": "B1", "area_percent_of_strongest": 26, "kinetic_energy_and_motion": "P 86%"}, {"frequency_cm-1": 211, "symmetry": "A2", "area_percent_of_strongest": 5, "kinetic_energy_and_motion": "P 95%; turns ZnP groups"}, {"frequency_cm-1": 306, "symmetry": "A1", "area_percent_of_strongest": 70, "kinetic_energy_and_motion": "P 75%, Zn 23%; stretches Zn–P"}, {"frequency_cm-1": 314, "symmetry": "B2", "area_percent_of_strongest": 22, "kinetic_energy_and_motion": "P 80%, Zn 20%; stretches Zn–P"}], "optical_modes_by_where_symmetry_allows_them": {"Raman": "5A2", "Raman and infrared": "9A1 + 4B1 + 9B2"}, "mean_electronic_permittivity": 8.68}, "structure": {"cell": {"a": 4.351, "b": 18.385, "c": 7.192}, "sites": [["Sr", "4a", 0, 0.0115, 0], ["Sr", "4a", 0, 0.1925, 0.2413], ["Zn", "4a", 0, 0.3741, 0.0696], ["Sb", "4a", 0, 0.1657, 0.7455], ["P", "4a", 0, 0.4282, 0.7765]], "relaxed_in": "r²SCAN+rVV10", "starting_structure": "a calculated one, made by putting other elements into a structure from the Materials Project or the Crystallography Open Database and relaxing it with the learned potential PET-OMat"}, "ground_state": {"method": "r²SCAN+rVV10", "program": "dft", "energy_above_hull_meV_per_atom": 0, "magnetic_order": "none"}, "notes_on_the_results": {"notes": ["The line at 306 cm⁻¹ is 70% as strong as the strongest, so the calculation's error could make them change places.", "In the vibration at 171 cm⁻¹, with the largest move of an atom taken as 0.1 Å, the first-order changes of length include +0.02 Å for Zn–P (2.33 Å long), −0.09 Å for Zn–Sb (2.62 Å long), −0.04 to +0.07 Å for Sr–P (3.11 to 3.15 Å long, and changing most at 3.15) and −0.04 to +0.05 Å for Sr–Sb (3.38 to 3.71 Å long, and changing most at 3.60).", "For the three strongest lines, the sites with at least 15% of the kinetic energy are: Zn (52%), Sb (28%) and P (18%) in the A1 line at 171 cm⁻¹; P (75%) and Zn (23%) in the A1 line at 306 cm⁻¹; Sr1 (32%), Sr2 (31%) and Zn (16%) in the B2 line at 159 cm⁻¹. An element's sites are numbered in the structure's order.", "With a least direct gap of only 1.08 eV in r²SCAN+rVV10, the Raman strengths are rough, and in our test a gap of 1.2 eV gave ZnO the wrong strongest line. They grow fast as a gap narrows, so any error in the gap shows in them, and a laser of 2.33 eV that is near the real gap, or above it, gives other strengths, by resonance.", "Polar modes are given at their transverse frequencies, with only the Raman area that is scattered within about 15 cm⁻¹ of those. Their longitudinal and oblique waves scatter at other frequencies, up to 332 cm⁻¹, and are left out of the lines, the total and the shares.", "The remaining notes are on the crystal's structure and ground state.", "In r²SCAN+rVV10, a gap as narrow as this crystal's is often half the real one, or less."]}, "run_times": {"this_property": ["r²SCAN+rVV10 finite-difference Γ-point phonons with their ground state (10 atoms, 120 k-points): 3.6 min on 16 vCPUs (Intel Xeon).", "r²SCAN DFPT permittivity and Born charges with their ground state (10 atoms, 120 k-points, 720-point k-mesh for the density and further k-points of its own for the field's response): 3.6 min on 16 vCPUs (AMD EPYC).", "r²SCAN DFPT Raman tensors and χ⁽²⁾ with their ground state (10 atoms, 36 k-points, 972-point k-mesh for the density and further k-points of its own for the field's response): 17 min on 16 vCPUs (Intel Xeon).", "Together these used 6.6 vCPU-hours."]}}